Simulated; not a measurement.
{"formula": "Sr4Pd2Pt", "space_group": "R-3m", "property": "relaxed structure and formation energy", "method": {"name": "r²SCAN", "program": "our DFT code", "known_error": "On alloys and other crystals with few anions or none in our tests, it missed measured formation enthalpies by 0.05 eV per atom and volumes by 1.5% on average. Its competing phases and elements may have used any of our builds. Put on one zero, their energies agreed within 0.13 meV per atom in nine of ten, but about one magnetic run in fifty ended in another state."}, "notes": ["A learned potential took the relaxation's first steps, and DFT finished it. No distortion of lower symmetry was looked for, except any that an order of spins or orbitals brings, so the crystal may be unstable against one.", "The values with spin–orbit coupling rest on a further run, with no atom moved and the spins started along c. All the others leave it out. In our tests on six compounds, our DFT code and VASP differed by 0.01 eV per atom on average in the coupling's effect on the formation energy.", "The hull is built from a list of measured and predicted phases of these elements, in the same method. Most of those were relaxed by a learned potential and then loosely by DFT, which in a few left the potential's cell as it was.", "In our tests the cohesive energies of 22 transition metals missed by 0.4 eV per atom on average, and a compound carries its elements' errors in proportion.", "The states at the Fermi level are averaged over about 0.1 eV.", "A label such as Sr1 counts that element's sites, in the structure's order.", "The formation energy is relative to fcc Sr (ferromagnetic in r²SCAN, unlike the real metal; the moments lower that metal by about 8 meV per Sr atom), fcc Pd (ferromagnetic in r²SCAN, unlike the real metal; the moments lower that metal by about 10 meV per Pd atom) and fcc Pt.", "Our list of phases has no other structure of this formula, so none was compared."], "caution": "Some of these results are doubtful; see the notes after them.", "structure": {"cell": {"a": 5.226, "c": 25.884}, "sites": [["Sr", "6c", 0, 0, 0.1221], ["Sr", "6c", 0, 0, 0.372], ["Pd", "6c", 0, 0, 0.2491], ["Pt", "3a", 0, 0, 0]], "relaxed_in": "r²SCAN", "before_relaxation": {"source": "a calculated one from the Alexandria database", "space_group": "R-3m", "cell": {"a": 5.272, "c": 26.031}, "sites": [["Sr", "6c", 0, 0, 0.122], ["Sr", "6c", 0, 0, 0.3717], ["Pd", "6c", 0, 0, 0.2483], ["Pt", "3a", 0, 0, 0]]}}, "values": {"formation_energy_eV_per_atom": -0.577, "energy_above_hull_meV_per_atom": 76, "cohesive_energy_eV_per_atom": 3.59, "band_gap_eV": 0.0, "states_at_fermi_level_per_eV_per_atom": 0.41, "unenhanced_sommerfeld_coefficient_mJ_per_K2_per_mol_of_atoms": 0.96, "density_g_per_cm3": 6.17, "volume_Å3_per_atom": 29.16, "magnetic_order": "ferromagnetic", "kind_of_order_is_decided_in_this_method": false, "net_moment_μB_per_formula_unit": 0.27, "formation_energy_with_spin_orbit_eV_per_atom": -0.554, "band_gap_with_spin_orbit_eV": 0.0, "dimensions_of_bonding": 3, "is_polar": false, "nearest_neighbours_Å": {"Sr–Pt": 3.16, "Sr–Pd": 3.17}, "neighbours": {"Sr1": "1 Pt at 3.16 Å, 4 Pd (3 at 3.17 and 1 at 3.29 Å) and 6 Sr (3 at 3.71 and 3 at 3.80 Å)", "Sr2": "3 Pt at 3.18 Å, 4 Pd (1 at 3.18 and 3 at 3.24 Å) and 6 Sr (3 at 3.62 and 3 at 3.71 Å)", "Pd": "8 Sr at 3.17 to 3.29 Å", "Pt": "8 Sr (2 at 3.16 and 6 at 3.18 Å) [cube]"}, "shortest_distances_of_other_pairs_Å": {"Pd–Pt": 3.72}, "lowest_mixture_of_other_formulas": [{"formula": "Sr3Pd2", "space_group": "R-3", "share_of_atoms": 0.357, "formation_energy_eV_per_atom": -0.538, "structure_is_by_analogy": true}, {"formula": "Sr3Pt2", "space_group": "R-3", "share_of_atoms": 0.357, "formation_energy_eV_per_atom": -0.808, "structure_is_from": "the Materials Project"}, {"formula": "SrPd", "space_group": "Cmcm", "share_of_atoms": 0.286, "formation_energy_eV_per_atom": -0.606, "structure_is_from": "the Materials Project"}], "energy_above_that_mixture_meV_per_atom": 76}, "notes_on_the_results": {"notes": ["The magnetic order is undecided, since no order with opposed spins was tried. DFT often gives a metal weak moments that the real one lacks, so this one's may not be real.", "Its states at the Fermi level have no value with spin–orbit coupling, since the ground state and the further runs with it and without it don't all have the same net moment, which may or may not be the coupling's doing."]}, "run_times": {"relaxation_and_ground_state": ["The learned potential PET-MAD, first guess at the structure, which DFT may not use (7 atoms): 14 s on 4 vCPUs (AMD EPYC).", "Our DFT code, r²SCAN single point, 5 runs (7 atoms): from 8 s (196 k-points, light settings) to 26 s (500 k-points, spin-polarised) on 4 vCPUs (AMD EPYC), summing to 71 s.", "Our DFT code, r²SCAN relaxation (7 atoms, 196 k-points, spin-polarised, 5 steps): 15 s on 16 vCPUs (AMD EPYC).", "Our DFT code, r²SCAN single point with band energies (7 atoms, 500 k-points, bands at 150 k-points, spin-polarised): 19 s on 16 vCPUs (AMD EPYC).", "Our DFT code, r²SCAN single point with density of states (7 atoms, 108 k-points, 864-point k-mesh for the density of states, spin-polarised): 11 s on 16 vCPUs (AMD EPYC).", "Our DFT code, r²SCAN+SOC single point with density of states (7 atoms, 108 k-points, 864-point k-mesh for the density of states): 31 s on 16 vCPUs (AMD EPYC).", "Together these used 26 vCPU-minutes."]}}